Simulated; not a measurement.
{"formula": "NH4CdCl3", "space_group": "Pnma", "property": "band gap under pressure", "method": {"name": "r²SCAN+rVV10, from cells of slightly less and more volume with the shape and atoms relaxed, at 0 K", "program": "dft", "known_error": "In our tests of r²SCAN on nine mostly stiff crystals without moments, the gap's dE/d ln V was on average 1.0 eV from the measured one and its dE/dP 7 meV per GPa, though a soft crystal's error per GPa can be many times that."}, "notes": ["Its molecules, chains or layers are only weakly bound to one another, so the modulus, and any slope per GPa, is rough.", "The remaining notes are on the crystal's structure and ground state.", "The gap in r²SCAN+rVV10 is typically 20 to 30% too narrow, by our tests."], "caution": "Some of these results are doubtful; see the notes after them.", "values": {"gap_slope_with_pressure_meV_per_GPa": 48.5, "gap_slope_with_log_volume_eV": -1.23, "least_direct_gap_slope_with_log_volume_eV": -1.61, "hydrostatic_bulk_modulus_GPa": 25.4}, "structure": {"cell": {"a": 9.013, "b": 3.988, "c": 14.549}, "sites": [["N", "4c", 0.059, 0.25, 0.1762], ["H", "4c", 0.0282, 0.25, 0.1084], ["H", "4c", 0.4653, 0.25, 0.2841], ["H", "8d", 0.1227, 0.0445, 0.1923], ["Cd", "4c", 0.3347, 0.25, 0.9421], ["Cl", "4c", 0.2209, 0.25, 0.7826], ["Cl", "4c", 0.3309, 0.25, 0.5034], ["Cl", "4c", 0.4752, 0.25, 0.102]], "relaxed_in": "r²SCAN+rVV10", "starting_structure": "a calculated one from the Materials Project"}, "ground_state": {"method": "r²SCAN+rVV10", "program": "dft", "energy_above_hull_meV_per_atom": 0, "band_gap_eV": 4.3, "magnetic_order": "none"}, "notes_on_the_results": {"notes": ["With 2% less and more volume (steps of 0.02 in ln V), and the shape and atoms relaxed, the pressure changes by +0.54 and −0.48 GPa, which is a bulk modulus of 25.4 GPa. Each 1% of volume changes a by 0.53%, b by 0.16% and c by 0.31%.", "The r²SCAN+rVV10 gap changes by +25 meV when squeezed and by −24 meV when stretched, so dE/d ln V is −1.23 eV and dE/dP is 48.5 meV per GPa.", "The least direct gap changes by +31 meV when squeezed and by −34 meV when stretched, so its dE/d ln V is −1.61 eV and its dE/dP is 63.5 meV per GPa.", "A small strain leads to a lower energy, so the structure may be unstable, and these results are for it with its symmetry kept."]}, "run_times": {"this_property": ["r²SCAN+rVV10 relaxation in a fixed cell, 6 runs (36 atoms, 72 k-points): from 14 s (1 step) to 37 s (7 steps) on 16 vCPUs (AMD EPYC), summing to 2.5 min.", "r²SCAN+rVV10 single point with band energies, 3 runs (36 atoms, 20 k-points): from 13 s (bands at 46 k-points) to 15 s (bands at 48 k-points) on 16 vCPUs (AMD EPYC), summing to 42 s.", "Together these used 50 vCPU-minutes."]}}